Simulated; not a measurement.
{"formula": "Cu2GaAlS4", "space_group": "I-4", "property": "infrared spectrum", "method": {"name": "r²SCAN, from the harmonic vibrations at Γ and the Born charges", "program": "dft", "known_error": "In our tests of r²SCAN on 200 measured infrared and Raman lines of 41 crystals, half of the frequencies were within 1.6% and nine in ten within 7%, soft ones worst, but no intensity was compared with a measurement."}, "notes": ["By symmetry, the optical modes are 3A, seen in Raman spectra alone; and 6B + 6E, seen in both Raman and infrared spectra.", "The lines are at their harmonic, transverse frequencies. Stability away from Γ wasn't calculated. Only some are described one by one, mostly the strongest. Intensities are areas, averaged over directions and for a mole of the formula as it's written. A relative one has the largest as 100. Brackets give the direction of the field that is absorbed. Only the main shares of the kinetic energy are given. A line with no motion named may still stretch bonds.", "The remaining notes are on the crystal's structure and ground state.", "r²SCAN puts Cu's and Ag's filled d levels too high, so such a compound's gap is typically 0.6 to 1.1 eV too narrow, and can close."], "values": {"infrared_active_lines": 12, "strongest_line_cm-1": 433, "its_intensity_km_per_mol": 799, "total_intensity_km_per_mol": 2272, "highest_polar_longitudinal_frequency_cm-1": 469, "lines": [{"frequency_cm-1": 83, "symmetry": "E (⊥ c)", "relative_intensity": 0, "raman_active": true, "kinetic_energy": "Cu 78%, S 15%"}, {"frequency_cm-1": 190, "symmetry": "E (⊥ c)", "relative_intensity": 4, "raman_active": true, "kinetic_energy": "S 34%, Cu 28%, Al 20%"}, {"frequency_cm-1": 227, "symmetry": "B (∥ c)", "relative_intensity": 9, "raman_active": true, "kinetic_energy": "S 41%, Ga 29%, Cu 16%"}, {"frequency_cm-1": 269, "symmetry": "E (⊥ c)", "relative_intensity": 17, "raman_active": true, "kinetic_energy": "S 82%"}, {"frequency_cm-1": 271, "symmetry": "B (∥ c)", "relative_intensity": 17, "raman_active": true, "kinetic_energy": "S 75%"}, {"frequency_cm-1": 342, "symmetry": "E (⊥ c)", "relative_intensity": 61, "raman_active": true, "kinetic_energy": "S 73%, Ga 24%", "motion": "stretches Ga–S"}, {"frequency_cm-1": 359, "symmetry": "B (∥ c)", "relative_intensity": 16, "raman_active": true, "kinetic_energy": "S 81%, Ga 18%", "motion": "stretches Ga–S"}, {"frequency_cm-1": 433, "symmetry": "E (⊥ c)", "relative_intensity": 100, "raman_active": true, "kinetic_energy": "Al 57%, S 43%", "motion": "stretches Al–S"}, {"frequency_cm-1": 437, "symmetry": "B (∥ c)", "relative_intensity": 59, "raman_active": true, "kinetic_energy": "Al 54%, S 46%", "motion": "stretches Al–S"}], "all_absorbing_lines_cm-1": [83, 102, 113, 131, 190, 227, 269, 271, 342, 359, 433, 437], "their_relative_intensities": [0, 1, 0, 0, 4, 9, 17, 17, 61, 16, 100, 59]}, "structure": {"cell": {"a": 5.308, "c": 10.49}, "sites": [["Cu", "2a", 0, 0, 0], ["Cu", "2c", 0, 0.5, 0.25], ["Ga", "2b", 0, 0, 0.5], ["Al", "2d", 0, 0.5, 0.75], ["S", "8g", 0.2465, 0.252, 0.626]], "relaxed_in": "r²SCAN", "starting_structure": "a calculated one from the Materials Project"}, "ground_state": {"method": "r²SCAN", "program": "dft", "energy_above_hull_meV_per_atom": 1, "magnetic_order": "none"}, "notes_on_the_results": {"notes": ["The Born charges, as means over directions and each element's atoms, are 0.63 for Cu, 2.74 for Ga, 2.67 for Al and −1.67 for S."]}, "run_times": {"this_property": ["r²SCAN DFPT Γ-point phonons, permittivity and Born charges with their ground state (8 atoms, 5×5×5 k-mesh, 6×6×6 k-mesh for the field's response in a reduced basis): 2.5 min on 16 vCPUs (AMD EPYC)."]}}